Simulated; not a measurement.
{"material": "amorphous Ti₁O₁.₂₂N₀.₅₂ on Si", "family": "amorphous insulators on silicon, germanium and other cubic channels", "design": {"channel": "Si", "host": "Ti", "guest": null, "share": 0.2, "nitrogen": 0.3}, "what": "one periodic stack of amorphous Ti₁O₁.₂₂N₀.₅₂ and Si(001), with two interfaces", "formula": "Ti45N28O64Si88", "method": "A stack is periodic, with two abrupt interfaces on Si(001), and has no native oxide, interlayer, hydrogen or fixed charge. The insulator has just enough extra anions to take the electrons of the faces' cut bonds. The insulator was melted and quenched between the faces by the learned potential PET-MAD, with every mass set to 25 u, under restraints that keep the channel whole, its back bonds free of anions, the anions apart and the film unpolarised. Then r²SCAN relaxed it for up to about eight steps at one k-point, with the channel's inner planes held, and lined up the two sides by the potentials at their atoms. The insulator's edges are medians over 6 cells of the glass alone, which PET-MAD quenched and r²SCAN relaxed. They are from PBE0 with 1/ε∞ of exact exchange, in one snapshot of PET-MAD's zero-point and 300 K vibrations. The channel's edges are HSE06's at r²SCAN's lattice, with the valence edge raised as spin–orbit coupling raises r²SCAN's. The code is our DFT code, but for the channel's lattice and spin–orbit shift and the glass's ε∞, which are VASP's.", "check_against_measurements": {"summary": "This method failed its check, against internal photoemission from one group on 12 channels and photoemission from seven groups on silicon. Between channels, a change in the insulator's conduction edge over the channel's valence edge was 0.68 eV off (root mean square), where 0.5 was allowed and predicting no change gives 0.70. A change of insulator was 0.69 eV off for electrons, against 0.64, and 0.87 for holes, against 0.92. Without silica, both were about twice as far off as predicting no change. Against internal photoemission, the conduction edges of insulators other than silica lay 0.5 eV too low on silicon, on average, and 0.5 eV too high on germanium. Barriers for holes were 0.7 eV too high on average, and Al₂O₃'s and HfO₂'s on silicon 0.9 to 2.3 eV too high. Nine of the alloy channels weren't compared, SiGe among them. The channel's gap, which the barrier for electrons subtracts, is unchecked, as are the density, the permittivity and the bonds.", "properties": {}}, "caveats": ["The potential feels no long-range field, and it sets where the ions near the interface end up, and so the interface's dipole. Melting eight pairs again in r²SCAN moved their mean barriers by up to 0.7 eV, and the standard errors leave that out.", "A stack has a gap if r²SCAN gives it over 0.3 eV at its one k-point. The others are averaged in, and the mean is unsound if they are the majority.", "By our own rule, a cell is partly crystallised if its cations' strongest Bragg peak is over half a perfect crystal's. Glassy ones have 0.15 to 0.4 of it, and some lie between.", "The hybrid's gaps of these glasses can miss those of real films by about 2 eV either way. Silica's is 9.9 eV against a measured 8.9 (Afanas'ev and Stesmans, 2000)."], "against_photoemission": "This very pair wasn't compared. In the check's TiO₂ on Si, the barrier for holes is 1.13 eV above one group's measured value. Nitrogen moves the valence edge, and this design may miss by another amount.", "this_stack": {"electron_barrier_ev": null, "hole_barrier_ev": null, "r2scan_gap_at_one_k_point_ev": 0.021}, "mean_of_all_stacks": {"electron_barrier_ev": null, "hole_barrier_ev": null, "percent_with_a_gap": 0.0}, "partly_crystallised": false, "strongest_bragg_peak_of_the_cations": 0.235, "mean_atom_of_the_channel_faces": {"bonds_to_insulator_anions": 2.0, "bonds_to_insulator_cations": 0.125, "bonds_along_the_face": 0.0, "share_with_under_four_bonds": 0.0}, "largest_force_left_ev_angstrom": 0.109, "quench_ps": 13.8, "structure_from_learned_potential": {"lattice_angstrom": [[10.88, 0.0, 0.0], [0.0, 10.88, 0.0], [0.0, 0.0, 30.296]], "sites_fractional": [["Si", 0.0367, 0.0431, 0.4544], ["Si", 0.254, 0.2268, 0.4524], ["Si", 0.0244, 0.5066, 0.4523], ["Si", 0.2153, 0.735, 0.4536], ["Si", 0.5208, 0.0185, 0.4436], ["Si", 0.7272, 0.2298, 0.4523], ["Si", 0.5258, 0.5295, 0.4452], ["Si", 0.7206, 0.7249, 0.4416], ["Si", 0.1386, 0.3706, 0.4073], ["Si", 0.3746, 0.122, 0.4012], ["Si", 0.1179, 0.8814, 0.4073], ["Si", 0.3686, 0.6319, 0.4067], ["Si", 0.6286, 0.3763, 0.4047], ["Si", 0.8821, 0.1319, 0.4079], ["Si", 0.621, 0.8714, 0.3991], ["Si", 0.8746, 0.6114, 0.4053], ["Si", 0.0042, 0.254, 0.3612], ["Si", 0.2469, 0.9954, 0.3595], ["Si", 0.9967, 0.7495, 0.3615], ["Si", 0.2512, 0.5013, 0.3604], ["Si", 0.5005, 0.2524, 0.3593], ["Si", 0.7563, 0.0034, 0.3604], ["Si", 0.4927, 0.7477, 0.358], ["Si", 0.7509, 0.4964, 0.3584], ["Si", 0.125, 0.125, 0.3142], ["Si", 0.375, 0.375, 0.3142], ["Si", 0.125, 0.625, 0.3142], ["Si", 0.375, 0.875, 0.3142], ["Si", 0.625, 0.125, 0.3142], ["Si", 0.875, 0.375, 0.3142], ["Si", 0.625, 0.625, 0.3142], ["Si", 0.875, 0.875, 0.3142], ["Si", 0.0, 0.0, 0.2693], ["Si", 0.25, 0.25, 0.2693], ["Si", 0.0, 0.5, 0.2693], ["Si", 0.25, 0.75, 0.2693], ["Si", 0.5, 0.0, 0.2693], ["Si", 0.75, 0.25, 0.2693], ["Si", 0.5, 0.5, 0.2693], ["Si", 0.75, 0.75, 0.2693], ["Si", 0.125, 0.375, 0.2244], ["Si", 0.375, 0.125, 0.2244], ["Si", 0.125, 0.875, 0.2244], ["Si", 0.375, 0.625, 0.2244], ["Si", 0.625, 0.375, 0.2244], ["Si", 0.875, 0.125, 0.2244], ["Si", 0.625, 0.875, 0.2244], ["Si", 0.875, 0.625, 0.2244], ["Si", 0.0, 0.25, 0.1796], ["Si", 0.25, 0.0, 0.1796], ["Si", 0.0, 0.75, 0.1796], ["Si", 0.25, 0.5, 0.1796], ["Si", 0.5, 0.25, 0.1796], ["Si", 0.75, 0.0, 0.1796], ["Si", 0.5, 0.75, 0.1796], ["Si", 0.75, 0.5, 0.1796], ["Si", 0.125, 0.125, 0.1347], ["Si", 0.375, 0.375, 0.1347], ["Si", 0.125, 0.625, 0.1347], ["Si", 0.375, 0.875, 0.1347], ["Si", 0.625, 0.125, 0.1347], ["Si", 0.875, 0.375, 0.1347], ["Si", 0.625, 0.625, 0.1347], ["Si", 0.875, 0.875, 0.1347], ["Si", 0.9968, 0.0024, 0.0916], ["Si", 0.2536, 0.2457, 0.0899], ["Si", 0.0016, 0.4958, 0.0889], ["Si", 0.2493, 0.7494, 0.0889], ["Si", 0.4961, 0.0027, 0.0881], ["Si", 0.7473, 0.251, 0.0888], ["Si", 0.4947, 0.5032, 0.0887], ["Si", 0.7488, 0.748, 0.0913], ["Si", 0.1258, 0.3637, 0.0455], ["Si", 0.3706, 0.1238, 0.0401], ["Si", 0.1142, 0.8719, 0.0477], ["Si", 0.3704, 0.6285, 0.041], ["Si", 0.6123, 0.3686, 0.0445], ["Si", 0.8762, 0.1259, 0.0456], ["Si", 0.6226, 0.8717, 0.0471], ["Si", 0.8667, 0.6165, 0.0464], ["Si", 0.0214, 0.2218, 0.9984], ["Si", 0.215, 0.011, 0.0016], ["Si", 0.9637, 0.7678, 0.0047], ["Si", 0.259, 0.4777, 0.0007], ["Si", 0.4712, 0.2736, 0.9938], ["Si", 0.7663, 0.9792, 0.0051], ["Si", 0.5255, 0.7325, 0.9982], ["Si", 0.7193, 0.5115, 0.0023], ["O", 0.7809, 0.0108, 0.8154], ["O", 0.6925, 0.4196, 0.636], ["O", 0.212, 0.2937, 0.8942], ["O", 0.248, 0.9269, 0.9571], ["Ti", 0.4236, 0.1595, 0.7684], ["Ti", 0.9145, 0.9459, 0.6918], ["Ti", 0.3211, 0.9711, 0.8221], ["Ti", 0.8694, 0.8764, 0.5208], ["O", 0.9195, 0.6832, 0.8619], ["N", 0.9367, 0.0092, 0.6301], ["N", 0.4758, 0.963, 0.7932], ["Ti", 0.6444, 0.3413, 0.8074], ["Ti", 0.9852, 0.4523, 0.5623], ["O", 0.7193, 0.9912, 0.6757], ["O", 0.74, 0.359, 0.7586], ["O", 0.1156, 0.6236, 0.4612], ["Ti", 0.9486, 0.2031, 0.6332], ["Ti", 0.6799, 0.7951, 0.6735], ["N", 0.9105, 0.3129, 0.6769], ["N", 0.1511, 0.6717, 0.8756], ["O", 0.006, 0.7013, 0.9595], ["N", 0.2879, 0.7652, 0.7201], ["N", 0.2994, 0.2386, 0.7317], ["N", 0.6261, 0.2555, 0.6847], ["O", 0.2777, 0.9584, 0.6536], ["Ti", 0.2076, 0.7583, 0.6664], ["O", 0.21, 0.0478, 0.8739], ["N", 0.3682, 0.3817, 0.9759], ["N", 0.639, 0.6307, 0.6634], ["O", 0.5592, 0.5077, 0.807], ["Ti", 0.382, 0.4553, 0.8169], ["O", 0.3526, 0.2742, 0.4907], ["O", 0.624, 0.2057, 0.849], ["N", 0.1352, 0.5741, 0.5688], ["O", 0.6135, 0.1499, 0.7687], ["O", 0.5385, 0.3136, 0.5755], ["O", 0.0252, 0.3012, 0.589], ["N", 0.144, 0.1379, 0.4705], ["N", 0.997, 0.8843, 0.7904], ["Ti", 0.1266, 0.7385, 0.5519], ["N", 0.4977, 0.8297, 0.67], ["O", 0.5995, 0.739, 0.8482], ["Ti", 0.7644, 0.9988, 0.6097], ["O", 0.9046, 0.0656, 0.7318], ["N", 0.37, 0.5226, 0.8727], ["O", 0.2951, 0.5885, 0.794], ["O", 0.8764, 0.5329, 0.7075], ["Ti", 0.1318, 0.9984, 0.9214], ["N", 0.5874, 0.9911, 0.8838], ["O", 0.9638, 0.7531, 0.5442], ["N", 0.5351, 0.7209, 0.7435], ["O", 0.1475, 0.8263, 0.6038], ["O", 0.6298, 0.1185, 0.4448], ["Ti", 0.1236, 0.9978, 0.6211], ["O", 0.8665, 0.8749, 0.9896], ["O", 0.2731, 0.3599, 0.568], ["O", 0.7999, 0.8118, 0.4744], ["Ti", 0.5192, 0.3352, 0.6451], ["O", 0.2332, 0.7789, 0.5051], ["N", 0.3308, 0.145, 0.8193], ["N", 0.1079, 0.1065, 0.9747], ["O", 0.8295, 0.7998, 0.7117], ["O", 0.1775, 0.4186, 0.6427], ["Ti", 0.8743, 0.5295, 0.836], ["O", 0.1933, 0.0926, 0.5803], ["O", 0.7009, 0.0402, 0.963], ["O", 0.2132, 0.8189, 0.8141], ["Ti", 0.297, 0.6835, 0.8502], ["Ti", 0.5399, 0.6301, 0.5319], ["Ti", 0.4309, 0.8701, 0.7353], ["O", 0.0738, 0.8843, 0.6944], ["Ti", 0.4773, 0.6425, 0.6858], ["O", 0.7556, 0.4168, 0.8515], ["O", 0.4906, 0.9897, 0.4953], ["O", 0.0605, 0.6608, 0.7672], ["Ti", 0.7158, 0.2978, 0.562], ["Ti", 0.8493, 0.3587, 0.9194], ["N", 0.7907, 0.6311, 0.7888], ["Ti", 0.2123, 0.2423, 0.6112], ["Ti", 0.7667, 0.376, 0.6978], ["N", 0.4598, 0.0522, 0.7056], ["O", 0.475, 0.4814, 0.4939], ["O", 0.9882, 0.4551, 0.8024], ["O", 0.8176, 0.4376, 0.5631], ["O", 0.9934, 0.453, 0.5016], ["O", 0.9736, 0.9871, 0.4995], ["O", 0.7924, 0.2087, 0.9075], ["N", 0.3581, 0.2435, 0.6457], ["Ti", 0.058, 0.5933, 0.9185], ["Ti", 0.6449, 0.1321, 0.9164], ["O", 0.9617, 0.4679, 0.8922], ["O", 0.1421, 0.4449, 0.7231], ["Ti", 0.8996, 0.6702, 0.7457], ["Ti", 0.1349, 0.5002, 0.7787], ["Ti", 0.5641, 0.9379, 0.5458], ["O", 0.5519, 0.0173, 0.6005], ["N", 0.7285, 0.2584, 0.5069], ["Ti", 0.6215, 0.0461, 0.8248], ["O", 0.7545, 0.4534, 0.9546], ["Ti", 0.5293, 0.8338, 0.8913], ["Ti", 0.9337, 0.0402, 0.7929], ["O", 0.3224, 0.651, 0.64], ["O", 0.0857, 0.6446, 0.675], ["Ti", 0.0193, 0.4939, 0.6719], ["N", 0.1851, 0.5169, 0.9517], ["O", 0.7603, 0.8147, 0.6229], ["N", 0.4392, 0.4572, 0.6809], ["N", 0.1186, 0.1515, 0.6585], ["Ti", 0.629, 0.107, 0.7101], ["O", 0.4175, 0.5378, 0.5667], ["O", 0.507, 0.7876, 0.9492], ["O", 0.0388, 0.1545, 0.8189], ["O", 0.5011, 0.7853, 0.5483], ["Ti", 0.2565, 0.1, 0.7003], ["Ti", 0.1867, 0.2138, 0.8409], ["Ti", 0.4149, 0.3672, 0.5354], ["N", 0.2557, 0.9924, 0.7543], ["Ti", 0.1558, 0.8523, 0.7552], ["Ti", 0.6196, 0.6611, 0.7951], ["O", 0.9291, 0.5407, 0.6207], ["Ti", 0.4488, 0.9774, 0.6481], ["O", 0.2237, 0.3725, 0.8104], ["O", 0.7868, 0.1759, 0.6015], ["O", 0.4724, 0.3172, 0.7918], ["Ti", 0.2703, 0.5243, 0.5993], ["Ti", 0.7518, 0.5656, 0.6158], ["N", 0.6139, 0.6422, 0.4706], ["O", 0.0192, 0.9026, 0.8917], ["Ti", 0.2956, 0.42, 0.9179], ["O", 0.6686, 0.6116, 0.5666], ["O", 0.9575, 0.3081, 0.9614], ["O", 0.6242, 0.6221, 0.9911], ["O", 0.3726, 0.8351, 0.8693], ["N", 0.736, 0.9526, 0.5503], ["Ti", 0.2921, 0.369, 0.6912], ["O", 0.5321, 0.2209, 0.9483], ["Ti", 0.0354, 0.7969, 0.8462]]}, "structure_after_r2scan": {"lattice_angstrom": [[10.88, 0.0, 0.0], [0.0, 10.88, 0.0], [0.0, 0.0, 30.296]], "sites_fractional": [["Si", 0.0396, 0.0421, 0.4527], ["Si", 0.2578, 0.2296, 0.4518], ["Si", 0.0277, 0.5094, 0.4516], ["Si", 0.2194, 0.7361, 0.4528], ["Si", 0.5258, 0.0213, 0.4439], ["Si", 0.731, 0.2345, 0.451], ["Si", 0.5265, 0.5319, 0.4444], ["Si", 0.7245, 0.7263, 0.4416], ["Si", 0.14, 0.3722, 0.4072], ["Si", 0.3782, 0.122, 0.4013], ["Si", 0.122, 0.8813, 0.4067], ["Si", 0.3701, 0.6332, 0.4061], ["Si", 0.6289, 0.3784, 0.4042], ["Si", 0.884, 0.133, 0.4075], ["Si", 0.6246, 0.8735, 0.3995], ["Si", 0.877, 0.6125, 0.4054], ["Si", 0.0058, 0.2549, 0.361], ["Si", 0.249, 0.9973, 0.3593], ["Si", 0.9986, 0.7501, 0.3613], ["Si", 0.2518, 0.5023, 0.3601], ["Si", 0.502, 0.2527, 0.3591], ["Si", 0.7575, 0.0052, 0.3602], ["Si", 0.4955, 0.75, 0.3582], ["Si", 0.7522, 0.4981, 0.3583], ["Si", 0.125, 0.125, 0.3142], ["Si", 0.375, 0.375, 0.3142], ["Si", 0.125, 0.625, 0.3142], ["Si", 0.375, 0.875, 0.3142], ["Si", 0.625, 0.125, 0.3142], ["Si", 0.875, 0.375, 0.3142], ["Si", 0.625, 0.625, 0.3142], ["Si", 0.875, 0.875, 0.3142], ["Si", 0.0, 0.0, 0.2693], ["Si", 0.25, 0.25, 0.2693], ["Si", 0.0, 0.5, 0.2693], ["Si", 0.25, 0.75, 0.2693], ["Si", 0.5, 0.0, 0.2693], ["Si", 0.75, 0.25, 0.2693], ["Si", 0.5, 0.5, 0.2693], ["Si", 0.75, 0.75, 0.2693], ["Si", 0.125, 0.375, 0.2244], ["Si", 0.375, 0.125, 0.2244], ["Si", 0.125, 0.875, 0.2244], ["Si", 0.375, 0.625, 0.2244], ["Si", 0.625, 0.375, 0.2244], ["Si", 0.875, 0.125, 0.2244], ["Si", 0.625, 0.875, 0.2244], ["Si", 0.875, 0.625, 0.2244], ["Si", 0.0, 0.25, 0.1796], ["Si", 0.25, 0.0, 0.1796], ["Si", 0.0, 0.75, 0.1796], ["Si", 0.25, 0.5, 0.1796], ["Si", 0.5, 0.25, 0.1796], ["Si", 0.75, 0.0, 0.1796], ["Si", 0.5, 0.75, 0.1796], ["Si", 0.75, 0.5, 0.1796], ["Si", 0.125, 0.125, 0.1347], ["Si", 0.375, 0.375, 0.1347], ["Si", 0.125, 0.625, 0.1347], ["Si", 0.375, 0.875, 0.1347], ["Si", 0.625, 0.125, 0.1347], ["Si", 0.875, 0.375, 0.1347], ["Si", 0.625, 0.625, 0.1347], ["Si", 0.875, 0.875, 0.1347], ["Si", 0.9971, 0.003, 0.0912], ["Si", 0.2544, 0.2458, 0.0897], ["Si", 0.0019, 0.4963, 0.0889], ["Si", 0.2494, 0.7503, 0.0891], ["Si", 0.4969, 0.0024, 0.0883], ["Si", 0.7485, 0.2509, 0.0888], ["Si", 0.4958, 0.5031, 0.0888], ["Si", 0.7497, 0.748, 0.0913], ["Si", 0.1275, 0.3657, 0.0452], ["Si", 0.3732, 0.1246, 0.0396], ["Si", 0.1162, 0.8732, 0.0472], ["Si", 0.3734, 0.6319, 0.0412], ["Si", 0.6155, 0.3704, 0.0442], ["Si", 0.8785, 0.129, 0.0445], ["Si", 0.6252, 0.8737, 0.0471], ["Si", 0.87, 0.6191, 0.0459], ["Si", 0.0263, 0.2241, 0.9976], ["Si", 0.2176, 0.0116, 0.0016], ["Si", 0.9656, 0.7719, 0.0042], ["Si", 0.2633, 0.4807, 0.0017], ["Si", 0.474, 0.2762, 0.9943], ["Si", 0.7687, 0.9809, 0.0051], ["Si", 0.5298, 0.7343, 0.9988], ["Si", 0.7218, 0.5152, 0.0027], ["O", 0.7951, 0.018, 0.818], ["O", 0.6998, 0.4221, 0.6349], ["O", 0.2202, 0.3019, 0.8929], ["O", 0.2513, 0.9289, 0.956], ["Ti", 0.436, 0.1661, 0.7684], ["Ti", 0.9255, 0.954, 0.6927], ["Ti", 0.3359, 0.9758, 0.8217], ["Ti", 0.8772, 0.8757, 0.5212], ["O", 0.924, 0.6946, 0.8581], ["N", 0.9473, 0.0161, 0.631], ["N", 0.4909, 0.9631, 0.7931], ["Ti", 0.6539, 0.3442, 0.8072], ["Ti", 0.9983, 0.4576, 0.562], ["O", 0.729, 0.9929, 0.6736], ["O", 0.7464, 0.3665, 0.7571], ["O", 0.1179, 0.6269, 0.46], ["Ti", 0.9605, 0.2112, 0.6331], ["Ti", 0.6987, 0.7976, 0.6705], ["N", 0.92, 0.323, 0.6757], ["N", 0.1549, 0.6801, 0.8742], ["O", 0.0128, 0.7102, 0.9583], ["N", 0.2992, 0.7738, 0.7195], ["N", 0.3119, 0.2443, 0.7322], ["N", 0.6388, 0.2561, 0.684], ["O", 0.2959, 0.9631, 0.6525], ["Ti", 0.2219, 0.7624, 0.665], ["O", 0.2209, 0.0574, 0.8733], ["N", 0.3721, 0.3857, 0.9763], ["N", 0.6567, 0.6308, 0.6644], ["O", 0.5704, 0.5138, 0.8089], ["Ti", 0.3941, 0.4635, 0.8171], ["O", 0.3561, 0.2744, 0.4909], ["O", 0.6307, 0.2109, 0.8493], ["N", 0.1485, 0.5767, 0.5687], ["O", 0.6264, 0.1571, 0.7697], ["O", 0.5499, 0.314, 0.5745], ["O", 0.0389, 0.3052, 0.5887], ["N", 0.1459, 0.1395, 0.4675], ["N", 0.0064, 0.8953, 0.7864], ["Ti", 0.1351, 0.7418, 0.5522], ["N", 0.5139, 0.8302, 0.6701], ["O", 0.6103, 0.7463, 0.8489], ["Ti", 0.7762, 0.0079, 0.6091], ["O", 0.8967, 0.0764, 0.7316], ["N", 0.3787, 0.5292, 0.8729], ["O", 0.3063, 0.5962, 0.7944], ["O", 0.8914, 0.5391, 0.7079], ["Ti", 0.14, 0.0045, 0.9205], ["N", 0.5908, 0.9974, 0.8835], ["O", 0.9725, 0.7523, 0.5449], ["N", 0.5411, 0.7213, 0.7444], ["O", 0.1591, 0.831, 0.6039], ["O", 0.6333, 0.1226, 0.4463], ["Ti", 0.1317, 0.9994, 0.6236], ["O", 0.868, 0.8774, 0.9882], ["O", 0.287, 0.3622, 0.5692], ["O", 0.7998, 0.8099, 0.4768], ["Ti", 0.5341, 0.337, 0.644], ["O", 0.2391, 0.7795, 0.5044], ["N", 0.3477, 0.1501, 0.8198], ["N", 0.1127, 0.1083, 0.974], ["O", 0.845, 0.8041, 0.7097], ["O", 0.1905, 0.4224, 0.6425], ["Ti", 0.8833, 0.5358, 0.8354], ["O", 0.198, 0.0939, 0.5815], ["O", 0.7017, 0.0415, 0.9629], ["O", 0.2216, 0.8279, 0.8135], ["Ti", 0.3039, 0.6891, 0.8511], ["Ti", 0.5472, 0.632, 0.5313], ["Ti", 0.4441, 0.8747, 0.7354], ["O", 0.0884, 0.8983, 0.6928], ["Ti", 0.4954, 0.6472, 0.686], ["O", 0.7666, 0.4204, 0.8501], ["O", 0.495, 0.9936, 0.4958], ["O", 0.0741, 0.6704, 0.7663], ["Ti", 0.7275, 0.3033, 0.5609], ["Ti", 0.8581, 0.3651, 0.9197], ["N", 0.799, 0.6372, 0.7873], ["Ti", 0.2223, 0.2431, 0.6107], ["Ti", 0.7758, 0.3867, 0.6969], ["N", 0.4788, 0.0558, 0.7061], ["O", 0.4767, 0.4841, 0.4932], ["O", 0.9984, 0.4642, 0.8012], ["O", 0.8295, 0.442, 0.5636], ["O", 0.0023, 0.4552, 0.5014], ["O", 0.9818, 0.9824, 0.4983], ["O", 0.796, 0.2162, 0.909], ["N", 0.3676, 0.2413, 0.6468], ["Ti", 0.0676, 0.6, 0.9191], ["Ti", 0.6491, 0.1383, 0.9176], ["O", 0.9669, 0.4806, 0.892], ["O", 0.1561, 0.452, 0.7226], ["Ti", 0.9123, 0.6769, 0.7459], ["Ti", 0.1472, 0.5073, 0.7785], ["Ti", 0.5754, 0.9419, 0.5449], ["O", 0.5626, 0.02, 0.5998], ["N", 0.74, 0.2663, 0.5055], ["Ti", 0.6336, 0.0509, 0.8258], ["O", 0.7634, 0.4566, 0.9553], ["Ti", 0.5373, 0.8391, 0.8924], ["Ti", 0.9423, 0.0496, 0.7918], ["O", 0.3368, 0.6567, 0.6393], ["O", 0.0986, 0.651, 0.674], ["Ti", 0.0306, 0.5, 0.6722], ["N", 0.1919, 0.5214, 0.9515], ["O", 0.7766, 0.8163, 0.6203], ["N", 0.4505, 0.461, 0.6783], ["N", 0.132, 0.1584, 0.6598], ["Ti", 0.6493, 0.1116, 0.7116], ["O", 0.4293, 0.5391, 0.5665], ["O", 0.5097, 0.7944, 0.9501], ["O", 0.0529, 0.1616, 0.8163], ["O", 0.514, 0.7885, 0.5479], ["Ti", 0.2758, 0.1098, 0.6983], ["Ti", 0.1995, 0.2189, 0.8403], ["Ti", 0.4245, 0.3671, 0.5346], ["N", 0.2751, 0.9985, 0.7539], ["Ti", 0.1699, 0.862, 0.7544], ["Ti", 0.6287, 0.6669, 0.7962], ["O", 0.9405, 0.545, 0.6204], ["Ti", 0.4656, 0.9797, 0.6487], ["O", 0.2363, 0.3792, 0.8089], ["O", 0.8008, 0.1823, 0.6007], ["O", 0.4833, 0.3257, 0.7907], ["Ti", 0.2835, 0.5275, 0.6001], ["Ti", 0.7638, 0.5693, 0.6139], ["N", 0.6163, 0.6428, 0.4695], ["O", 0.0275, 0.9127, 0.8885], ["Ti", 0.3038, 0.4253, 0.9188], ["O", 0.6792, 0.6138, 0.5653], ["O", 0.9714, 0.3136, 0.9592], ["O", 0.626, 0.6229, 0.9888], ["O", 0.3814, 0.8396, 0.8693], ["N", 0.7474, 0.9619, 0.55], ["Ti", 0.3048, 0.3739, 0.6902], ["O", 0.5339, 0.2261, 0.9479], ["Ti", 0.0425, 0.8042, 0.8443]]}, "definitions": "The barrier for holes is the channel's valence edge less the insulator's, and that for electrons is the insulator's conduction edge less the channel's. By our own rule, the glass's valence edge passes over one filled level for every 20 anions, which in oxides usually puts it 0.2 to 0.7 eV under the highest, and with nitrogen can put it further. Its conduction edge passes over up to as many empty levels that are spread over fewer than ten atoms.", "notes_on_the_results": {"why_null": "Most of this design's stacks have no gap, so charge can cross their interfaces and pin the line-up. The mean barriers are left null, as are those of each stack with no gap."}, "run_times": ["r²SCAN and HSE06 on the channel's crystal in our DFT code (8 atoms): 26 s on 16 vCPUs (Intel Xeon).", "melt, quench and vibrations of the glass with PET-MAD, 6 runs (107 atoms): 1,959 to 2,448 s each on 4 vCPUs (AMD EPYC).", "r²SCAN relaxation of the glass in our DFT code, 6 runs (107 atoms): 174 to 356 s each on 16 vCPUs (AMD EPYC).", "levels of the glass in our DFT code, once with HSE06 and twice with dielectric-dependent PBE0, 6 runs (107 atoms): 289 to 565 s each on 16 vCPUs (AMD EPYC).", "melt and quench of the insulator on the channel with PET-MAD, 10 runs (225 atoms): 580 to 1,264 s each on 16 vCPUs (AMD EPYC, Intel Xeon).", "r²SCAN relaxation of the stack in our DFT code, 10 runs (225 atoms): 143 to 339 s each on 16 vCPUs (AMD EPYC, Intel Xeon)."]}